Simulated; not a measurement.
{"formula": "La2Cu2Au", "space_group": "C2/m", "property": "plasma frequency and Fermi velocity", "method": {"name": "r²SCAN", "program": "The DFT code and BoltzTraP2 26.3.1", "known_error": "In our tests on 28 metals, its plasma frequencies missed the measured ones by 13% in the median and were mostly too high, most of all in the magnets Fe and FeSn, at 1.7 and 2.6 times the measured."}, "notes": ["BoltzTraP2 interpolated the bands from 1876 irreducible k-points. The sums over the Fermi surface are at 300 K, without spin–orbit coupling. The plasma frequency is Drude's, unscreened. All electrons are taken to have one mean free path λ, which isn't calculated. Correlations that make electrons heavier are left out."], "structure": {"cell": {"a": 10.654, "b": 4.405, "c": 11.397, "beta": 117.1}, "sites": [["La", "4i", 0.0456, 0, 0.3583], ["La", "4i", 0.1977, 0, 0.111], ["Cu", "4i", 0.3743, 0, 0.427], ["Cu", "4i", 0.4864, 0, 0.1051], ["Au", "4i", 0.2665, 0, 0.6758]], "relaxed_in": "r²SCAN", "starting_structure": "a calculated one from the Alexandria database"}, "values": {"plasma_frequency_eV": 3.13, "rms_fermi_velocity_1e5_m_per_s": 3.5, "resistivity_times_mean_free_path_1e-16_ohm_m2": 18.9, "lowest_plasma_frequency_eV": 2.64, "highest_plasma_frequency_eV": 3.63, "resistivity_times_mean_free_path_along_best_axis_1e-16_ohm_m2": 14.5, "resistivity_times_mean_free_path_along_worst_axis_1e-16_ohm_m2": 24.7}, "ground_state": {"method": "r²SCAN", "program": "dft", "energy_above_hull_meV_per_atom": 64, "magnetic_order": "none"}, "notes_on_the_results": {"notes": ["The plasma frequency is 3.63 eV along b, 3.05 at 4° from [101] and 2.64 along [10−1], with a root mean square of 3.13. On their own k-mesh, these sums have 0.73 states per eV and atom at the Fermi level.", "The resistivity times λ is 14.5 × 10⁻¹⁶ Ω m² along b, 20.2 along [101] and 24.7 at 3° from [10−1], with a harmonic mean of 18.9."]}, "run_times": {"this_property": ["r²SCAN single point with band energies, 8 runs (10 atoms, 200 k-points): from 10 s (bands at 112 k-points) to 82 s (bands at 707 k-points) on 16 vCPUs, summing to 4.9 min.", "BoltzTraP2, band interpolation and Boltzmann transport, 4 runs (10 atoms): from 3 s (7 bands, 112 irreducible k-points) to 14 s (8 bands, 1,876 irreducible k-points) on 4 vCPUs, summing to 24 s.", "Together these used 81 vCPU-minutes."]}}